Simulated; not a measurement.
{"formula": "MnCoZn2", "space_group": "I4/mmm", "property": "altermagnetism and spin splitting", "method": {"name": "r²SCAN", "program": "dft", "known_error": "Its classing of a given order agreed with a second analysis for all 137 antiferromagnets in our tests, so it is as sure as the calculated order and structure."}, "notes": ["The remaining notes are on the crystal's structure and ground state.", "r²SCAN puts the magnetic metals Cr, Fe and Co too low in energy beside many of their compounds, so one that has been made can seem unstable, most of all where that element is among its competing phases.", "r²SCAN can give a metal moments that are too large, or that the real one lacks, and can choose the wrong order."], "structure": {"cell": {"a": 4.198, "c": 11.633}, "sites": [["Mn", "4e", 0, 0, 0.1346], ["Co", "4d", 0, 0.5, 0.25], ["Zn", "4c", 0, 0.5, 0], ["Zn", "4e", 0, 0, 0.364]], "relaxed_in": "r²SCAN", "starting_structure": "a calculated one from the Alexandria database"}, "values": {"is_altermagnet": false, "largest_spin_moment_within_a_sphere_μB": 3.38}, "ground_state": {"method": "r²SCAN", "program": "dft", "energy_above_hull_meV_per_atom": 10, "magnetic_order": "antiferromagnetic"}, "notes_on_the_results": {"notes": ["In the calculated order, spins are parallel out to 2.97 Å, and opposed in all of the Mn–Mn pairs at 3.13 Å and in none at 4.00 Å. The real crystal's pattern can be another.", "It isn't an altermagnet, since a translation takes one spin's atoms to the other's, which makes the two spins' bands the same at every k-point. None of the orders that were searched is one.", "The remaining notes are on the crystal's structure and ground state.", "The crystal lies 10 meV per atom above another structure of this formula, one from Alexandria in space group I4/mmm too but with its atoms arranged differently."]}}